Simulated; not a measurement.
{"formula": "Ba2Au5In3", "space_group": "P-4m2", "property": "electric field gradients and quadrupole couplings", "method": {"name": "r²SCAN", "program": "dft", "known_error": "These runs use's own PAW data, which differ from the ground state's."}, "notes": ["The gradients are for atoms at rest. Vzz is the tensor's principal value of largest size. A coupling is the size of eQVzz/h, for the isotope's tabulated quadrupole moment Q (Stone, IAEA, INDC(NDS)-0833, 2021). A site's number counts its element's sites in the structure's order.", "Spin–orbit coupling is left out, which can move the gradients at and beside Au and In. In our tests it moved some heavy elements' by next to nothing, and Bi's in Bi₂Se₃ by over half.", "At Ba, In1 and In2, a coarser mesh of k-points may change the gradient by up to a quarter, or by 0.04 × 10²¹ V/m² where it is small."], "caution": "Some of these results are doubtful; see the notes after them.", "values": {"sites": {"Ba": {"Vzz_1e21_V_per_m2": -1.09, "asymmetry": 0.08, "isotope": "137Ba", "quadrupole_coupling_size_MHz": 6.25, "highest_NQR_line_MHz": 3.13}, "Au1": {"Vzz_1e21_V_per_m2": 11.7, "asymmetry": 0.0, "Vzz_axis": "along c", "isotope": "197Au", "quadrupole_coupling_size_MHz": 155, "highest_NQR_line_MHz": 77.6}, "Au2": {"Vzz_1e21_V_per_m2": 9.78, "asymmetry": 0.0, "Vzz_axis": "along c", "isotope": "197Au", "quadrupole_coupling_size_MHz": 129, "highest_NQR_line_MHz": 64.7}, "Au3": {"Vzz_1e21_V_per_m2": -4.55, "asymmetry": 0.0, "Vzz_axis": "along c", "isotope": "197Au", "quadrupole_coupling_size_MHz": 60.2, "highest_NQR_line_MHz": 30.1}, "Au4": {"Vzz_1e21_V_per_m2": -16.5, "asymmetry": 0.09, "Vzz_axis": "along c (towards a neighbouring In)", "isotope": "197Au", "quadrupole_coupling_size_MHz": 218, "highest_NQR_line_MHz": 109}, "In1": {"Vzz_1e21_V_per_m2": -9.49, "asymmetry": 0.0, "isotope": "115In", "quadrupole_coupling_size_MHz": 177, "highest_NQR_line_MHz": 29.5}, "In2": {"Vzz_1e21_V_per_m2": -5.48, "asymmetry": 0.78, "isotope": "115In", "quadrupole_coupling_size_MHz": 102, "highest_NQR_line_MHz": 16.2}}}, "structure": {"cell": {"a": 4.749, "c": 11.6}, "sites": [["Ba", "2g", 0, 0.5, 0.2209], ["Au", "1a", 0, 0, 0], ["Au", "1b", 0.5, 0.5, 0], ["Au", "1c", 0.5, 0.5, 0.5], ["Au", "2g", 0, 0.5, 0.8685], ["In", "1d", 0, 0, 0.5], ["In", "2g", 0, 0.5, 0.6369]], "relaxed_in": "r²SCAN", "starting_structure": "a calculated one from the Alexandria database"}, "ground_state": {"method": "r²SCAN", "program": "dft", "energy_above_hull_meV_per_atom": 87, "magnetic_order": "none"}, "notes_on_the_results": {"notes": ["At Au3, a coarser mesh of k-points changes the gradient by 11%.", "By Löwdin's projections in the DFT code, Au1's d orbitals hold 9.77 electrons, and dxy + dx²−y² − (dxz + dyz)/2 − dz² is +0.01, with z along the axis of Vzz; Au2's d orbitals hold 9.76 electrons, and dxy + dx²−y² − (dxz + dyz)/2 − dz² is +0.01, with z along the axis of Vzz; Au4's d orbitals hold 9.72 electrons, and dxy + dx²−y² − (dxz + dyz)/2 − dz² is +0.03, with z along the axis of Vzz. These counts move charge from anions to cations, so they compare only between sites with like neighbours, and to about 0.03 electron. A positive imbalance makes Vzz more positive, but uneven p orbitals, which aren't counted, often outweigh it.", "The gradient at Au1, Au2, Au3 and Au4 is less sure than the known error says. Those of linear gold(I) were 11 to 38% too small, and those of square-planar gold(III) up to 1.9 mm/s off, most of all where the measured one is near zero.", "The remaining notes are on the crystal's structure and ground state.", "Another structure of this formula, one from Alexandria in space group Ibam, lies 63 meV per atom below the crystal."]}, "run_times": {"this_property": ["r²SCAN single point with electric field gradients (10 atoms, 1,440 k-points): 5.8 min on 4 vCPUs (Intel Xeon).", "r²SCAN single point with electric field gradients on a coarser k-mesh as a check (10 atoms, 726 k-points): 56 s on 4 vCPUs (Intel Xeon).", "r²SCAN single point (10 atoms, 384 k-points): 91 s on 4 vCPUs (Intel Xeon).", "Together these used 33 vCPU-minutes."]}}